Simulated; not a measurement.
{"formula": "CsRbSnTeS2", "space_group": "C2/m", "property": "phonon spectrum", "method": {"name": "harmonic phonons by finite displacements in r²SCAN+rVV10", "program": "The DFT code for the forces and phonopy 4.13 for the interpolation, with our own scripts for the force constants and sums", "known_error": "In our tests of r²SCAN on insulators without moments, the highest optical frequency at Γ, without any longitudinal shift, was typically 1.3% from the measured one (91 crystals) and the entropy at 298 K 1.2% (62), with nine in ten within about 6 and 4%, but one soft polar mode was 30% too low."}, "notes": ["The force constants are from frozen waves at 6 distinct wavevectors, on a superlattice that is at least 14 Å across.", "The LO–TO splitting is from Born charges and ε∞ found by perturbation theory with r²SCAN.", "The optical frequencies at Γ are without the shift of the longitudinal modes.", "The sums over the modes are given whether or not the crystal survives to each temperature, and leave out anharmonicity and thermal expansion.", "An instability between the calculated wavevectors could be missed, as could a weak one to a uniform strain.", "The Debye temperature is that of a Debye spectrum with the same mean frequency, and can lie far from the usual one, which rests on the sound waves.", "The dispersion's lines are in the reciprocal axes of the conventional cell, and run from Γ up to the wave that doubles the primitive cell. A point with * is interpolated, which is least sure for the lowest branches, and can make a real mode imaginary. At ζ = 0 the longitudinal modes have their shift for that direction.", "Wavevectors q are in the reciprocal axes of the conventional cell.", "The values leave out spin–orbit coupling.", "The remaining notes are on the crystal's structure and ground state.", "The gap in r²SCAN+rVV10 is typically 20 to 30% too narrow, by our tests."], "caution": "Some of these results are doubtful; see the notes after them.", "structure": {"cell": {"a": 14.398, "b": 7.273, "c": 10.6, "beta": 126.8}, "sites": [["Cs", "4i", 0.2262, 0, 0.8568], ["Rb", "4i", 0.4272, 0, 0.6357], ["Sn", "4i", 0.123, 0, 0.19], ["Te", "4i", 0.1076, 0, 0.4294], ["S", "4g", 0, 0.2496, 0], ["S", "4i", 0.305, 0, 0.2403]], "relaxed_in": "r²SCAN+rVV10", "starting_structure": "a calculated one from the Open Quantum Materials Database"}, "values": {"has_imaginary_modes": null, "highest_frequency_cm-1": 395, "optical_frequencies_at_gamma_cm-1": [22, 33, 39, 41, 48, 50, 54, 55, 62, 64, 66, 67, 68, 75, 86, 88, 90, 91, 96, 113, 124, 127, 127, 150, 155, 201, 210, 248, 278, 300, 323, 376, 382], "highest_longitudinal_frequency_at_gamma_cm-1": 395, "frequencies_at_zone_boundary_cm-1": {"q = (0, 0, 1/2)": [9, 18, 28, 31, 31, 36, 40, 45, 48, 55, 58, 59, 63, 66, 67, 68, 77, 86, 87, 88, 92, 97, 110, 124, 127, 128, 155, 160, 204, 213, 248, 300, 306, 324, 378, 381], "q = (1, 0, 0)": [9, 23, 27, 28, 31, 32, 39, 40, 42, 51, 61, 64, 65, 67, 68, 71, 75, 85, 89, 91, 93, 97, 110, 124, 125, 126, 151, 160, 202, 211, 248, 287, 300, 324, 380, 391], "q = (1, 0, 1/2)": [17, 17, 26, 32, 34, 34, 38, 51, 51, 53, 58, 60, 63, 66, 66, 67, 78, 86, 86, 86, 90, 97, 113, 124, 127, 127, 150, 161, 203, 210, 248, 278, 300, 323, 387, 388], "q = (1/2, 1/2, 0)": [22, 30, 34, 38, 42, 46, 48, 53, 56, 57, 58, 58, 64, 65, 70, 75, 76, 81, 82, 85, 87, 96, 120, 126, 126, 131, 149, 157, 201, 208, 253, 278, 317, 319, 380, 382], "q = (1/2, 1/2, 1/2)": [23, 31, 36, 36, 45, 47, 48, 49, 52, 57, 57, 63, 64, 68, 71, 72, 75, 78, 79, 87, 89, 97, 120, 124, 125, 129, 149, 160, 203, 208, 253, 280, 316, 319, 380, 384]}, "dispersion_cm-1": {"(ζ, 0, 0)": {"ζ = 0": [0, 0, 0, 22, 33, 39, 41, 48, 50, 55, 56, 62, 64, 67, 67, 68, 75, 86, 90, 91, 96, 96, 113, 124, 127, 132, 150, 155, 201, 210, 248, 292, 300, 323, 382, 393], "ζ = 1/2*": [11, 17, 21, 24, 34, 35, 39, 39, 48, 54, 59, 64, 64, 67, 67, 70, 81, 85, 86, 87, 92, 96, 112, 124, 128, 129, 148, 159, 201, 211, 248, 290, 300, 324, 381, 392], "ζ = 1": [9, 23, 27, 28, 31, 32, 39, 40, 42, 51, 61, 64, 65, 67, 68, 71, 75, 85, 89, 91, 93, 97, 110, 124, 125, 126, 151, 160, 202, 211, 248, 287, 300, 324, 380, 391]}, "(0, ζ, 0)": {"ζ = 0": [0, 0, 0, 22, 34, 39, 41, 48, 50, 54, 55, 64, 66, 67, 68, 70, 75, 86, 88, 90, 96, 96, 124, 126, 127, 127, 150, 155, 201, 210, 248, 278, 313, 323, 376, 382], "ζ = 1/2*": [16, 28, 37, 38, 41, 46, 48, 51, 54, 56, 59, 60, 66, 67, 70, 71, 77, 77, 83, 89, 90, 97, 122, 125, 125, 129, 147, 158, 201, 208, 253, 277, 316, 321, 379, 383], "ζ = 1": [9, 23, 27, 28, 31, 32, 39, 40, 42, 51, 61, 64, 65, 67, 68, 71, 75, 85, 89, 91, 93, 97, 110, 124, 125, 126, 151, 160, 202, 211, 248, 287, 300, 324, 380, 391]}, "(0, 0, ζ)": {"ζ = 0": [0, 0, 0, 22, 33, 39, 41, 48, 53, 55, 55, 62, 64, 66, 67, 68, 75, 86, 89, 90, 91, 96, 113, 124, 127, 132, 150, 164, 208, 210, 248, 300, 307, 323, 376, 382], "ζ = 1/4*": [7, 17, 19, 27, 35, 36, 40, 40, 48, 57, 58, 61, 62, 65, 68, 71, 75, 86, 86, 90, 92, 96, 112, 124, 128, 130, 152, 163, 206, 212, 248, 300, 307, 324, 377, 382], "ζ = 1/2": [9, 18, 28, 31, 31, 36, 40, 45, 48, 55, 58, 59, 63, 66, 67, 68, 77, 86, 87, 88, 92, 97, 110, 124, 127, 128, 155, 160, 204, 213, 248, 300, 306, 324, 378, 381]}}, "density_of_states": {"bin_width_cm-1": 20, "percent_of_modes": [2, 13, 17, 16, 13, 2, 9, 5, 1, 0, 6, 0, 3, 1, 2, 3, 2, 0, 1, 4]}, "mean_frequency_cm-1": 123, "mean_frequency_by_element_cm-1": {"Cs": 51, "Rb": 68, "Sn": 142, "Te": 83, "S": 198}, "debye_temperature_of_the_mean_frequency_K": 236, "widest_gap_cm-1": 51, "branch_groups": [{"branches": 22, "range_cm-1": [0, 97], "kinetic_energy_percent": {"Cs": 27, "Rb": 27, "Te": 22, "Sn": 13, "S": 11}}, {"branches": 4, "range_cm-1": [110, 133], "kinetic_energy_percent": {"S": 67, "Sn": 24}}, {"branches": 2, "range_cm-1": [147, 166], "kinetic_energy_percent": {"S": 80, "Te": 13}}, {"branches": 2, "range_cm-1": [201, 213], "kinetic_energy_percent": {"Sn": 51, "Te": 37, "S": 12}}, {"branches": 1, "range_cm-1": [248, 253], "kinetic_energy_percent": {"S": 88, "Sn": 12}}, {"branches": 3, "range_cm-1": [277, 325], "kinetic_energy_percent": {"S": 82, "Sn": 18}}, {"branches": 2, "range_cm-1": [376, 395], "kinetic_energy_percent": {"S": 80, "Sn": 19}}], "zero_point_energy_meV_per_atom": 22.9, "vibrational_free_energy_meV_per_atom": {"50 K": 21, "100 K": 12, "200 K": -19, "298 K": -62, "600 K": -236, "1000 K": -527}, "vibrational_entropy_J_per_K_mol_atoms": {"50 K": 11.0, "100 K": 22.3, "200 K": 36.9, "298 K": 46.2, "600 K": 63.2, "1000 K": 75.9}, "isochoric_heat_capacity_J_per_K_mol_atoms": {"50 K": 13.5, "100 K": 19.0, "200 K": 22.7, "298 K": 23.8, "600 K": 24.6, "1000 K": 24.8}, "isochoric_specific_heat_at_298_K_J_per_g_K": 0.27, "mean_on_site_force_constant_N_per_m": {"Cs": 24, "Rb": 26, "Sn": 215, "Te": 75, "S": 98}, "rms_displacement_along_one_axis_at_298_K_Å": null, "rms_displacement_along_one_axis_at_0_K_Å": null, "rms_displacement_by_axis_at_298_K_Å": null}, "ground_state": {"method": "r²SCAN+rVV10", "program": "dft", "energy_above_hull_meV_per_atom": 1, "magnetic_order": "none"}, "notes_on_the_results": {"notes": ["The zone's boundary is listed only where a wave doubles the cell. The softest mode there has 54% of its kinetic energy on Te and 30% on Rb, and moves the atoms mostly along b. Te moves furthest.", "A mode at Γ or on the zone's boundary is too soft, beside the calculation's noise, to be sure of its frequency or that it's real, so the displacements are unsettled and may be far off, and the sums at 50 to 200 K are less sure than the rest."]}, "run_times": {"this_property": ["r²SCAN+rVV10 single point, 97 runs: from 10 s (12 atoms, 96 k-points) to 2.8 min (24 atoms, 48 k-points) on 16 vCPUs, summing to 56 min.", "r²SCAN DFPT permittivity and Born charges with their ground state (12 atoms, 36 k-points, further k-points of its own for the field's response): 37 s on 16 vCPUs (Intel Xeon).", "phonopy, phonon spectrum and thermal properties from given force constants (12 atoms): 3 s on 4 vCPUs (AMD EPYC).", "phonopy, phonon density of states from given force constants (12 atoms): 2 s on 4 vCPUs (AMD EPYC).", "phonopy, phonon dispersion from given force constants (12 atoms): 2 s on 4 vCPUs (AMD EPYC).", "Together these used 15 vCPU-hours."]}}